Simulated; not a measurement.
{"formula": "Nd3CuGeS7", "space_group": "P6_3", "property": "lattice thermal conductivity", "of": {"temperature_K": 300}, "method": {"name": "the phonons' Boltzmann equation with three-phonon, four-phonon and isotope scattering, and wave-like tunnelling between branches, on forces from r²SCAN", "program": "Our DFT code, phono3py 4.13 and FourPhonon 1.3, with our own scripts for the force constants", "known_error": "In our test of r²SCAN near 300 K on 44 crystals that are bonded in three dimensions, it lay typically 13% above single crystals' measured values and 50% above polycrystals', and one in ten was off by a factor of 2."}, "notes": ["The crystal is taken as perfectly ordered, and any mixing of its elements on one kind of site, as in a solid solution, would usually lower the conductivity, and greatly if their masses differ widely.", "The conductivity is a mean over directions, for the perfect lattice as it is at 0 K, whether or not that survives to this temperature.", "The force constants were fitted to the forces in 58 randomly displaced supercells, with Born charges found by perturbation theory in our DFT code with r²SCAN.", "The strongest bonds set the cubic forces' share, which says little of a loosely held atom.", "The carriers' medians are weighted by the heat that each mode carries, and that of the free path needn't be the product of the other two. These medians follow whichever modes still carry the heat, so more scattering can raise them.", "Branches are counted from the lowest at each wavevector.", "The phonons' mesh has 275 wavevectors, and a listed mode's share of the heat is that of all its equivalent wavevectors together. The modes nearest Γ also stand for the longer waves that the mesh misses, so their shares, and those of the lowest frequencies, depend on the mesh.", "Tunnelling between branches is in the conductivity, and is left out of the shares of the heat and of the medians.", "The 4f levels of Nd, which scatter phonons and hold heat in a real crystal, are left out.", "An element's sites are numbered in the order in which the structure lists them.", "Wavevectors q are in the reciprocal axes of the conventional cell.", "Our tests of these vibrations against measurement had no crystal with a partly filled 4f shell in the core.", "The remaining notes are on the crystal's structure and ground state.", "Nd is calculated as trivalent, with its 4f electrons held in the core, so their moment and levels are left out. Its PAW file is pslibrary's, regenerated with an added f projector that was set by agreement with VASP.", "r²SCAN puts Cu's and Ag's filled d levels too high, so such a compound's gap is typically 0.6 to 1.1 eV too narrow, and can close."], "structure": {"cell": {"a": 10.191, "c": 5.857}, "sites": [["Nd", "6c", 0.1276, 0.3567, 0], ["Cu", "2a", 0, 0, 0.4686], ["Ge", "2b", "1/3", "2/3", 0.5832], ["S", "2b", "1/3", "2/3", 0.2106], ["S", "6c", 0.0905, 0.2514, 0.4795], ["S", "6c", 0.1051, 0.5838, 0.7354]], "relaxed_in": "r²SCAN", "starting_structure": "a calculated one from the Materials Project"}, "values": {"conductivity_W_per_m_K": 2.4, "conductivity_by_axis_W_per_m_K": {"a": 2.2, "b": 2.2, "c": 2.9}, "isotopically_pure_conductivity_W_per_m_K": 2.5, "conductivity_in_100_nm_grains_W_per_m_K": 1.6, "conductivity_by_axis_within_one_100_nm_grain_W_per_m_K": {"a": 1.3, "b": 1.3, "c": 2.0}, "frequency_below_which_heat_is_carried_in_100_nm_grains_cm-1": {"50%": 45, "90%": 103}, "percent_of_heat_by_the_lowest_three_branches_in_100_nm_grains": 72, "lattice_thermal_diffusivity_mm2_per_s": 1.4, "isochoric_heat_capacity_MJ_per_m3_K": 1.72, "heat_carriers": {"median_free_path_nm": 48, "median_speed_km_per_s": 2.5, "median_lifetime_ps": 18, "percent_of_heat_capacity_that_carries_half_the_heat": 0.43}, "frequency_below_which_heat_is_carried_cm-1": {"50%": 39, "90%": 75}, "percent_of_heat_by_frequency_cm-1": {"0 to 40": 52, "40 to 60": 28, "60 to 80": 11, "80 to 100": 2, "100 to 120": 3, "over 120": 4}, "percent_of_heat_by_branch": {"1": 26, "2": 30, "3": 26, "4": 3, "5": 3, "6": 2, "7 to 72": 10}, "modes_that_carry_the_most_heat": [{"branch": 3, "at": "q = (1/5, 0, 1/11)", "equivalent_wavevectors": 12, "frequency_cm-1": 44, "speed_km_per_s": 4.4, "lifetime_ps": 18, "percent_of_heat": 8.5}, {"branch": 3, "at": "q = (1/5, 0, 0)", "equivalent_wavevectors": 6, "frequency_cm-1": 37, "speed_km_per_s": 4.4, "lifetime_ps": 28, "percent_of_heat": 8.2}, {"branch": 2, "at": "q = (1/5, 0, 0)", "equivalent_wavevectors": 6, "frequency_cm-1": 21, "speed_km_per_s": 2.6, "lifetime_ps": 58, "percent_of_heat": 6.1}, {"branch": 2, "at": "q = (1/5, 0, 1/11)", "equivalent_wavevectors": 12, "frequency_cm-1": 25, "speed_km_per_s": 2.6, "lifetime_ps": 35, "percent_of_heat": 5.7}, {"branch": 1, "at": "q = (1/5, 0, 0)", "equivalent_wavevectors": 6, "frequency_cm-1": 21, "speed_km_per_s": 2.7, "lifetime_ps": 46, "percent_of_heat": 5.0}, {"branch": 1, "at": "q = (1/5, 0, 1/11)", "equivalent_wavevectors": 12, "frequency_cm-1": 23, "speed_km_per_s": 2.4, "lifetime_ps": 32, "percent_of_heat": 4.5}, {"branch": 3, "at": "q = (0, 0, 1/11)", "equivalent_wavevectors": 2, "frequency_cm-1": 23, "speed_km_per_s": 4.4, "lifetime_ps": 56, "percent_of_heat": 3.6}, {"branch": 2, "at": "q = (1/5, 0, 2/11)", "equivalent_wavevectors": 12, "frequency_cm-1": 34, "speed_km_per_s": 2.5, "lifetime_ps": 22, "percent_of_heat": 2.5}], "heat_capacity_weighted_anharmonic_linewidth_percent_of_frequency": 1.7, "cubic_forces_at_classical_thermal_displacements_percent_of_harmonic": 17, "four_phonon_percent_of_heat_carrying_phonons_scattering": 5, "tunnelling_percent_of_conductivity": 6}, "ground_state": {"method": "r²SCAN", "program": "our DFT code", "energy_above_hull_meV_per_atom": 0, "magnetic_order_without_4f_moments": "none"}, "notes_on_the_results": {"notes": ["The conductivity would be 6% higher without four-phonon scattering, and unchanged in the relaxation-time approximation.", "Our own correction for the longest sound waves, which phono3py's mesh samples poorly, gives 17% of the conductivity.", "The grains' walls are taken to scatter every phonon. The conductivity in grains includes 0.16 W/(m K) of tunnelling, which was calculated again with the walls' scattering added to the modes' widths. The values by axis within one grain include tunnelling.", "Tunnelling isn't calculated again for the mean values without four-phonon scattering and with one isotope of each element, but is held at 0.15 W/(m K).", "By the fitted force constants, the lowest optical mode at Γ is 52 cm⁻¹, moving the atoms mostly perpendicular to c, with 78% of its kinetic energy on Nd and 15% on S (11% on S2); and the lowest mode of the waves that double the cell, at M, is 44 cm⁻¹, moving the atoms mostly perpendicular to c, with 64% of its kinetic energy on Nd and 22% on S (13% on S2). A mode can be low because its atoms are heavy, so these shares needn't show which atom is held most loosely.", "A separate calculation of its harmonic spectrum, by frozen waves, found no imaginary mode at its own wavevectors."]}, "run_times": {"this_property": ["Drawing of randomly displaced supercells: 2 s on 4 vCPUs (AMD EPYC).", "Our DFT code, r²SCAN single point, 62 runs: from 10 s (72 atoms, 3 k-points) to 2.2 min (120 atoms, 9 k-points) on 16 vCPUs, summing to 44 min.", "Our DFT code, r²SCAN DFPT permittivity and Born charges with their ground state (24 atoms, 45 k-points, 288-point k-mesh for the field's response in a reduced basis): 11 min on 16 vCPUs (Intel Xeon).", "phono3py and FourPhonon, phonon Boltzmann transport with three-phonon scattering and randomly sampled four-phonon processes, after a fit of force constants to given forces (24 atoms, 275 three-phonon q-points): 3.5 min on 16 vCPUs (AMD EPYC).", "Together these used 16 vCPU-hours."]}}